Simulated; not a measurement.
{"formula": "CdGaSbSe", "space_group": "R3m", "property": "point defect", "of": {"defect": "Mn on Ga's site"}, "method": {"name": "r²SCAN+rVV10 supercell at one k-point, searched from several starting structures in PBEsol, corrected for its size, and set against HSE06's band edges", "program": "VASP 6.6.1, with our DFT code for the band edges and the permittivity, and pydefect 0.10.1 for the correction", "known_error": "Twenty-nine levels of Ti to Cu, nearly all in tetrahedral semiconductors, were 0.2 eV from measured ones on average, but both in gaps of over 3.5 eV were 0.8 too high; formation energies were 0.5 eV off for Schottky and Frenkel pairs, nearly all in halides, and a like calculation of neutral oxygen vacancies was 0.8 eV off."}, "notes": ["Charges from +4 to −2 were calculated, in a supercell of 48 atoms whose images lie 11.4 Å apart. There, at one mean-value k-point, away from Γ, VASP relaxed 39 defect structures with PBEsol, and then, with r²SCAN+rVV10, the best at each charge that the defect held. A relaxation stops, often at its first step in the second functional, once it is predicted to gain under 4 meV more in the first or 8 meV in the second, and that gain is counted. One that runs out of steps may have up to 50 meV left. The size correction (after Kumagai and Oba) uses a static permittivity of 12.5 to 12.9 by axis.", "Where Mn has a partly filled d or f shell, its levels are less sure, since r²SCAN misplaces such a shell.", "Only the nearest neighbours are listed, so longer bonds may be left out.", "The remaining notes are on the crystal's structure and ground state.", "Without spin–orbit coupling, a narrow gap in r²SCAN+rVV10 of a compound of Sb, Te, Hg or Tl can be too wide as well as too narrow.", "With spin–orbit coupling a gap in r²SCAN+rVV10 is usually too narrow, so it needn't be nearer the real one than the gap without."], "caution": "Some of these results are doubtful; see the notes after them.", "values": {"host_band_gap_eV": 0.97, "stable_charges": [0, -1], "transition_levels": [{"charges": "0/-1", "above_valence_band_eV": 0.2, "below_conduction_band_eV": 0.76}], "formation_energy_with_fermi_level_at_valence_band_top_eV": {"0": 1.18, "-1": 1.38}, "formation_energy_with_fermi_level_in_mid_gap_eV": 0.9, "growth_for_these_energies": {"favours_the_defect": "most", "chemical_potentials_from_elements_at_0_K_eV": {"Mn": -0.41, "Ga": -0.25}, "in_equilibrium_with": ["the phases into which the crystal would decompose, in its place", "solid CdSe from the Materials Project", "solid GaSb from the Materials Project", "solid CdSb from the Materials Project", "solid MnSe from the Materials Project"]}, "unpaired_electrons": {"0": 4, "-1": 5}}, "structure": {"cell": {"a": 4.305, "c": 21.238}, "sites": [["Cd", "3a", 0, 0, 0], ["Ga", "3a", 0, 0, 0.4956], ["Sb", "3a", 0, 0, 0.8692], ["Se", "3a", 0, 0, 0.3799]], "relaxed_in": "r²SCAN+rVV10", "starting_structure": "a guess, made by putting other elements into a structure that a learned potential had relaxed, and scaling its cell"}, "ground_state": {"method": "r²SCAN+rVV10", "program": "our DFT code", "energy_above_hull_meV_per_atom": 13, "magnetic_order": "none"}, "notes_on_the_results": {"notes": ["Aligned by the mean electrostatic potential, HSE06's valence-band top lies 0.16 eV below r²SCAN+rVV10's, and its conduction-band bottom 0.22 eV above r²SCAN+rVV10's, whose gap is 0.59 eV with the supercell's settings. These values leave out spin–orbit coupling, which narrows the ground state's gap by 0.20 eV. Unless it is said below, a deep level stays put while those edges move, so its depth changes by that edge's shift.", "At a charge of 0 the hole has a wide orbital made of the band's own states, so that hole's energy is counted from the valence-band top, and moves with it from r²SCAN to HSE06.", "At a charge of 0, with four unpaired electrons and 90% of the atoms' spin on one Mn, it has 1 Se at 2.41 Å and 3 Sb at 2.67 Å, where Ga had 1 Se at 2.46 Å and 3 Sb at 2.63 Å, and lies 0.3 Å off the site. At a charge of −1, with five unpaired electrons and 95% of the atoms' spin on one Mn, it has 1 Se at 2.44 Å and 3 Sb at 2.68 Å, where Ga had 1 Se at 2.46 Å and 3 Sb at 2.63 Å.", "These energies put the crystal 13 meV per atom above its competing phases of other formulas, which is within the functional's error, so it is taken as level with them, which narrows the chemical potentials' range or fixes them.", "The following capture's numbers are only for information, and aren't settled, since a carrier has a wide orbital, which so small a cell confines. At a charge of 0 the defect can capture an electron from the conduction-band bottom, which frees 0.76 eV. The atoms then move, by 2.9 amu^½ Å in mass-weighted distance, and give 0.14 eV to phonons, so the emission peaks at 0.63 eV. Of that relaxation, 0.03 eV is the correction for the cell's size, mostly for the ions' polarisation beyond it. The motion and its forces are only those within the cell. By the forces that set off that motion, the phonons' mean energy is 20 meV, and so the Huang–Rhys factor is 6.7. That makes the band 0.12 eV wide at half its height in the cold, and 0.20 eV at 300 K. The two states' parabolas cross 0.73 eV up, which is the classical barrier to capture without light. Any error in HSE06's gap passes into these energies.", "With the Fermi level at the valence-band top, the formation energy is 5.43 eV at a charge of +4 and 1.55 eV at +1. By these runs those charges are never stable, and in a larger cell the defect may not keep them.", "Elemental Mn is taken as antiferromagnetic, body-centred cubic δ-Mn. That came out below α-Mn, the real form at room temperature, in the collinear magnetic orders that we calculated."]}, "run_times": {"this_property": ["Our DFT code, r²SCAN single point, 2 runs (4 atoms): 6 s (108 k-points) and 8 s (392 k-points) on 4 vCPUs (AMD EPYC).", "Our DFT code, r²SCAN single point with band energies, 4 runs (4 atoms, 196 k-points): from 7 s (bands at 21 k-points) to 24 s (bands at 150 k-points) on 4 vCPUs (AMD EPYC), summing to 47 s.", "Our DFT code, HSE06 single point with band energies (4 atoms, 196 k-points, bands at 3 k-points): 65 s on 16 vCPUs (AMD EPYC).", "Our DFT code, r²SCAN single point with band energies (4 atoms, 196 k-points, bands at 4 k-points): 8 s on 4 vCPUs (AMD EPYC).", "Our DFT code, r²SCAN DFPT Γ-point phonons, permittivity and Born charges with their ground state (4 atoms, 392 k-points, further k-points of its own for the field's response): 49 s on 16 vCPUs (AMD EPYC).", "pydefect, finite-size charge corrections, 41 runs: 1 to 3 s each on 4 vCPUs, summing to 81 s.", "Its runs, timed or not, include those on the perfect crystal, and any on an element, but not those behind its hull of competing phases."]}}